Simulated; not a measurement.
{"formula": "Ag3AuTe2", "space_group": "I4_132", "property": "electric field gradients and quadrupole couplings", "method": {"name": "r²SCAN", "program": "dft", "known_error": "These runs use's own PAW data, which differ from the ground state's."}, "notes": ["The gradients are for atoms at rest. Vzz is the tensor's principal value of largest size. A coupling is the size of eQVzz/h, for the isotope's tabulated quadrupole moment Q (Stone, IAEA, INDC(NDS)-0833, 2021).", "Spin–orbit coupling is left out, which can move the gradients at and beside Au and Te. In our tests it moved some heavy elements' by next to nothing, and Bi's in Bi₂Se₃ by over half.", "The remaining notes are on the crystal's structure and ground state.", "The ground state's band edges weren't searched for again with spin–orbit coupling, so its gap with that may be too wide. The ground state's two gaps alone don't show whether spin–orbit coupling has inverted the bands.", "r²SCAN puts Cu's and Ag's filled d levels too high, so such a compound's gap is typically 0.6 to 1.1 eV too narrow, and can close."], "caution": "Some of these results are doubtful; see the notes after them.", "values": {"sites": {"Ag": {"Vzz_1e21_V_per_m2": -1.86, "asymmetry": 0.98}, "Au": {"Vzz_1e21_V_per_m2": -38.0, "asymmetry": 0.0, "Vzz_axis": "along ⟨111⟩ (towards a neighbouring Te)", "isotope": "197Au", "quadrupole_coupling_size_MHz": 502, "highest_NQR_line_MHz": 251}, "Te": {"Vzz_1e21_V_per_m2": 9.33, "asymmetry": 0.0}}}, "structure": {"cell": {"a": 10.468}, "sites": [["Ag", "24f", 0.3569, 0, 0.25], ["Au", "8a", 0.125, 0.125, 0.125], ["Te", "16e", 0.2705, 0.2705, 0.2705]], "relaxed_in": "r²SCAN", "starting_structure": "a measured one from the Crystallography Open Database"}, "ground_state": {"method": "r²SCAN", "program": "dft", "energy_above_hull_meV_per_atom": 1, "magnetic_order": "none"}, "notes_on_the_results": {"notes": ["Among the atoms of Au, Vzz lies along 4 different directions.", "By Löwdin's projections in the DFT code, Au's d orbitals hold 9.76 electrons, and dxy + dx²−y² − (dxz + dyz)/2 − dz² is +0.14, with z along the axis of Vzz. These counts move charge from anions to cations, so they compare only between sites with like neighbours, and to about 0.03 electron. A positive imbalance makes Vzz more positive, but uneven p orbitals, which aren't counted, often outweigh it.", "The gradient at Au is less sure than the known error says. Those of linear gold(I) were 11 to 38% too small, and those of square-planar gold(III) up to 1.9 mm/s off, most of all where the measured one is near zero.", "Where the asymmetry is near 1, Vzz's sign and axis say little.", "The remaining notes are on the crystal's structure and ground state.", "Learned potentials relaxed some other structures of this formula and put them higher, and DFT didn't calculate them, so one may still be lower."]}, "run_times": {"this_property": ["r²SCAN single point with electric field gradients (24 atoms, 4×4×4 k-mesh): 42 s on 4 vCPUs (Intel Xeon).", "r²SCAN single point (24 atoms, 4×4×4 k-mesh): 55 s on 4 vCPUs (AMD EPYC).", "Together these used 6.5 vCPU-minutes."]}}